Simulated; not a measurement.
{"formula": "Na3VB6O13", "space_group": "P2_12_12_1", "property": "the band gap as a Kohn–Sham gap plus an explicit derivative discontinuity", "method": {"name": "the GLLB-SC potential, starting from the crystal as relaxed in r²SCAN", "program": "GPAW 26.7.0", "run_in": "GLLB-SC", "in_general": "Kuisma and colleagues' potential (2010) models exact exchange, and jumps when an electron is added. It runs self-consistently on the ground state's structure, in any antiferromagnetic order, without spin–orbit coupling. Against measured gaps (Tran and Blaha's list, 2017), at measured cells, ours err by 0.35 eV without bias for 29 common s–p semiconductors. They average 0.8 eV too high for 19 wide-gap insulators, and 0.9 too low for four copper(I) compounds. GPAW gives the levels and the discontinuity, and our own scripts find the band edges. Any check in JDFTx uses pseudopotentials from an atomic solver of our own, since it can't read GPAW's files."}, "values": {"band_gap_in_GLLB-SC_in_eV": 5.4, "excess_of_the_least_direct_gap_over_the_band_gap_in_GLLB-SC_in_eV": 0}, "structure": {"cell": {"a": 7.657, "b": 10.181, "c": 12.463}, "sites": [["Na", "4a", 0.1306, 0.0046, 0.0196], ["Na", "4a", 0.2326, 0.291, 0.2638], ["Na", "4a", 0.243, 0.7261, 0.2621], ["V", "4a", 0.0502, 0.989, 0.7466], ["B", "4a", 0.0327, 0.6299, 0.0778], ["B", "4a", 0.033, 0.3707, 0.0767], ["B", "4a", 0.094, 0.0014, 0.2741], ["B", "4a", 0.1972, 0.2739, 0.5056], ["B", "4a", 0.1997, 0.7261, 0.5047], ["B", "4a", 0.2258, 0.5015, 0.9424], ["O", "4a", 0.0259, 0.8439, 0.8027], ["O", "4a", 0.0293, 0.1174, 0.3111], ["O", "4a", 0.0436, 0.0992, 0.8432], ["O", "4a", 0.0353, 0.8846, 0.3138], ["O", "4a", 0.1066, 0.8395, 0.497], ["O", "4a", 0.1117, 0.5003, 0.0414], ["O", "4a", 0.1138, 0.1574, 0.4916], ["O", "4a", 0.122, 0.5169, 0.8442], ["O", "4a", 0.1561, 0.3856, 0.4484], ["O", "4a", 0.1663, 0.7285, 0.0761], ["O", "4a", 0.1696, 0.2737, 0.0794], ["O", "4a", 0.1746, 0.6207, 0.4372], ["O", "4a", 0.2243, 0.0013, 0.1978]], "relaxed_in": "r²SCAN", "starting_structure": "a measured one from the Crystallography Open Database"}, "notes_on_the_results": {"notes": ["Band gap in GLLB-SC, by GPAW, on the structure that r²SCAN gave: 5.40 eV, direct, at Γ.", "The Kohn–Sham levels lie 4.23 eV apart, and the derivative discontinuity raises the empty ones by 1.17 eV.", "Band gap in r²SCAN itself, by our DFT code in the ground state: 3.85 eV, direct, at Γ."]}, "run_times": {"this_calculation": ["GPAW, GLLB-SC ground state and band-edge search (92 atoms, 12 k-points): 3.2 h on 32 vCPUs (AMD EPYC)."]}}